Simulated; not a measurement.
{"material": "amorphous Si₈₅H₈C₇ at 2.114 g/cm³", "family": "covalent amorphous films", "design": {"base": "Si", "second": "C", "second_percent": 7, "third": "H", "third_percent": 8, "fourth": null, "fourth_percent": 0, "packing": 91}, "nominal_atomic_percent": {"C": 7.0, "H": 8.0, "Si": 85.0}, "method": "One cell of this glass, which learned potentials quenched from the melt and DFT then relaxed. One cell's values scatter about the glass's. Springs hindered gas molecules from forming while it was hot, and where there is Si they also hinder any O from bonding to C or H. The density is an input. So fast a quench leaves far more dangling bonds than a real film has, and the composition may really crystallise or unmix. VASP then calculated the cells in r²SCAN+rVV10 at one k-point, without spin. A cell counts as relaxed if no force is over 0.15 eV/Å. A learned potential proposes how the ions follow a strain or a field, and directions in which it slides are pinned. That can leave one cell's modulus a fifth too high. The moduli are Voigt's averages, an upper bound. Neighbours are counted within 0.4 Å of the sum of their covalent radii but not across four-membered rings, and their means are over the atoms other than hydrogen. The mean bond length averages each kind of bond's median, and leaves out bonds to hydrogen. The formation energy is from the elements' crystals and molecules, whose runs had their own cutoff and k-meshes, with no correction. The electrons' responses are plain r²SCAN's. The spectrum is of independent electrons on a finer mesh, with the empty bands raised by HSE06's shift. The index is at 633 nm, from ε∞ in a finite field, with that spectrum's dispersion. A defect's absorption can pull a cell's index below √ε∞.", "check_against_measurements": {"summary": "Against measurements on deposited films, at their measured densities, this method's mean error, and its root-mean-square error in a change, were: Young's modulus 15% high and 31% (9 cases, and 4 with no value); index 31% high and 76% (10 cases, and 7 with no value); dielectric constant κ 4% low and 23% (13 cases, and 1 with no value). Over amorphous materials of all sorts, they were 1% high and 2% for 50 bond lengths, and 1% high and 13% for 53 coordination numbers. The index did no better than predicting no change. No formation energy or thermal conductivity was compared.", "properties": {"Young's modulus": {"bar": "missed, with an error in a change of 31%, against a bar of 22% and 143% for predicting no change", "least_change_taken_as_resolved": "37%"}, "dielectric constant κ": {"bar": "missed, with an error in a change of 23%, against a bar of 15% and 40% for predicting no change", "least_change_taken_as_resolved": "27%"}, "mean bond length": {"bar": "missed, with an error in a change of 2.7% among films, against a bar of 2% and 22% for predicting no change", "least_change_taken_as_resolved": "4%"}, "mean coordination number": {"bar": "missed, with an error in a change of 13% (15% among films), against a bar of 10% and 69% for predicting no change", "least_change_taken_as_resolved": "17%"}}, "failed": {"refractive index": "an error in a change of 76%, against a bar of 3.5% and 18% for predicting no change"}}, "atoms_in_the_cell": {"C": 8, "H": 8, "Si": 91}, "density_g_per_cm3": 2.114, "youngs_modulus_gpa": 102.498, "mean_coordination": 4.0, "mean_bond_length_angstrom": 2.309, "formation_energy_ev_per_atom": 0.291, "pressure_gpa": -2.574, "bulk_modulus_gpa": 59.287, "shear_modulus_gpa": 42.289, "failures": [], "structure_from_the_learned_potential": {"cubic_cell_side_angstrom": 12.784, "positions_angstrom": {"C": [[1.525, 12.464, 6.164], [10.932, 5.244, 8.042], [1.012, 2.276, 4.788], [11.41, 4.231, 3.575], [12.575, 2.489, 7.706], [6.071, 11.367, 11.751], [0.312, 4.956, 6.042], [4.019, 0.918, 11.805]], "H": [[1.228, 1.118, 11.612], [0.621, 1.453, 4.181], [0.776, 0.538, 1.964], [8.425, 0.016, 11.065], [10.277, 12.458, 0.658], [4.212, 0.89, 0.106], [11.239, 3.469, 2.807], [10.865, 12.18, 10.72]], "Si": [[12.478, 5.659, 3.013], [12.675, 4.47, 7.801], [12.401, 8.626, 9.013], [6.98, 11.376, 0.737], [9.753, 4.345, 6.779], [5.971, 4.777, 5.599], [3.115, 2.615, 7.517], [9.82, 0.864, 8.024], [2.679, 10.905, 9.677], [2.915, 7.004, 10.322], [4.699, 6.928, 8.77], [4.835, 9.391, 2.696], [11.871, 10.769, 8.213], [12.195, 12.311, 10.038], [10.489, 9.711, 2.607], [9.548, 11.25, 8.128], [6.479, 0.887, 5.934], [3.863, 1.632, 2.335], [12.669, 6.564, 5.128], [2.893, 7.321, 7.33], [12.219, 9.055, 11.298], [6.271, 5.153, 9.083], [8.424, 3.242, 2.963], [8.836, 7.771, 8.904], [10.006, 9.605, 11.933], [5.777, 0.139, 2.335], [6.553, 9.776, 10.751], [0.903, 10.982, 11.306], [2.054, 5.729, 5.848], [4.758, 7.608, 4.147], [8.911, 6.899, 4.297], [11.035, 2.348, 6.579], [2.444, 1.976, 11.591], [3.881, 7.396, 12.475], [1.354, 5.181, 9.73], [9.72, 4.692, 4.332], [1.923, 4.006, 0.122], [4.912, 4.039, 10.646], [10.169, 4.655, 9.658], [11.122, 3.198, 11.152], [7.674, 1.758, 7.751], [7.293, 4.159, 1.121], [5.998, 0.89, 9.062], [6.166, 3.971, 3.416], [5.528, 1.852, 11.161], [5.015, 3.594, 1.407], [11.756, 1.763, 9.279], [6.421, 11.368, 5.693], [6.946, 0.003, 10.942], [2.48, 11.935, 4.412], [4.879, 11.428, 3.893], [0.121, 11.05, 6.074], [0.057, 4.883, 11.679], [10.754, 7.855, 5.64], [4.506, 0.823, 7.315], [4.674, 10.401, 6.965], [12.424, 3.523, 4.982], [6.734, 6.991, 5.341], [1.478, 8.355, 2.846], [2.906, 11.913, 7.46], [9.624, 7.429, 0.194], [6.784, 9.147, 1.496], [2.469, 11.153, 0.336], [1.209, 1.618, 6.568], [8.775, 9.869, 9.977], [6.819, 1.699, 3.716], [12.148, 7.821, 1.992], [2.155, 12.761, 2.128], [1.644, 9.756, 4.744], [4.161, 11.793, 11.554], [1.821, 4.631, 2.441], [3.018, 9.045, 1.232], [8.801, 8.157, 2.313], [7.752, 6.14, 12.42], [10.866, 7.154, 7.923], [2.842, 3.362, 9.722], [8.526, 10.323, 6.185], [10.714, 10.166, 4.971], [6.196, 7.968, 12.317], [2.612, 2.966, 3.989], [1.968, 8.67, 9.026], [11.985, 7.044, 12.557], [5.632, 9.097, 8.64], [3.553, 8.799, 5.733], [9.532, 11.175, 0.854], [3.705, 4.074, 5.808], [4.008, 5.05, 12.659], [2.694, 6.481, 3.62], [7.422, 4.034, 7.313], [8.221, 5.848, 10.152], [7.397, 8.414, 7.168]]}}, "structure_relaxed_by_dft": {"cubic_cell_side_angstrom": 12.784, "positions_angstrom": {"C": [[1.546, 12.457, 6.167], [10.954, 5.226, 8.072], [1.027, 2.261, 4.767], [11.405, 4.276, 3.566], [12.606, 2.494, 7.71], [6.066, 11.358, 11.763], [0.323, 4.956, 6.022], [3.992, 0.92, 11.794]], "H": [[1.189, 1.11, 11.553], [0.639, 1.425, 4.168], [0.741, 0.501, 1.969], [8.43, 12.784, 11.056], [10.262, 12.492, 0.636], [4.161, 0.918, 0.109], [11.238, 3.542, 2.764], [10.854, 12.193, 10.732]], "Si": [[12.486, 5.727, 3.056], [12.719, 4.472, 7.793], [12.391, 8.643, 9.003], [6.97, 11.364, 0.745], [9.758, 4.32, 6.789], [5.988, 4.766, 5.619], [3.144, 2.62, 7.512], [9.824, 0.882, 8.045], [2.695, 10.896, 9.679], [2.909, 7.011, 10.318], [4.704, 6.92, 8.79], [4.837, 9.384, 2.716], [11.86, 10.781, 8.209], [12.19, 12.306, 10.048], [10.514, 9.75, 2.59], [9.535, 11.254, 8.109], [6.499, 0.885, 5.958], [3.834, 1.619, 2.286], [12.713, 6.661, 5.156], [2.888, 7.273, 7.336], [12.207, 9.056, 11.29], [6.284, 5.153, 9.091], [8.412, 3.279, 2.993], [8.846, 7.77, 8.904], [10.002, 9.633, 11.928], [5.776, 0.157, 2.342], [6.56, 9.774, 10.753], [0.915, 10.972, 11.308], [2.079, 5.706, 5.81], [4.751, 7.585, 4.15], [8.884, 6.925, 4.319], [11.054, 2.33, 6.564], [2.412, 1.961, 11.552], [3.871, 7.402, 12.486], [1.356, 5.201, 9.708], [9.729, 4.737, 4.352], [1.886, 3.969, 0.118], [4.916, 4.039, 10.653], [10.217, 4.657, 9.714], [11.091, 3.111, 11.183], [7.672, 1.761, 7.798], [7.28, 4.166, 1.107], [5.974, 0.861, 9.059], [6.133, 3.989, 3.424], [5.52, 1.849, 11.127], [4.964, 3.642, 1.442], [11.79, 1.759, 9.275], [6.44, 11.359, 5.695], [6.946, 0.003, 10.937], [2.493, 11.88, 4.411], [4.894, 11.434, 3.902], [0.135, 11.032, 6.096], [0.024, 4.874, 11.637], [10.733, 7.838, 5.609], [4.517, 0.819, 7.305], [4.677, 10.392, 6.958], [12.43, 3.51, 4.96], [6.707, 6.984, 5.372], [1.493, 8.33, 2.855], [2.93, 11.901, 7.463], [9.619, 7.484, 0.208], [6.782, 9.153, 1.521], [2.472, 11.138, 0.342], [1.234, 1.624, 6.56], [8.779, 9.877, 9.968], [6.85, 1.706, 3.732], [12.158, 7.85, 1.97], [2.125, 12.735, 2.128], [1.626, 9.696, 4.769], [4.146, 11.795, 11.573], [1.815, 4.626, 2.446], [3.024, 9.049, 1.248], [8.812, 8.192, 2.34], [7.765, 6.176, 12.424], [10.873, 7.158, 7.899], [2.845, 3.37, 9.707], [8.531, 10.288, 6.163], [10.728, 10.162, 4.969], [6.192, 7.981, 12.335], [2.635, 2.945, 3.97], [1.973, 8.674, 9.016], [11.96, 7.046, 12.539], [5.621, 9.091, 8.648], [3.552, 8.77, 5.746], [9.522, 11.209, 0.836], [3.733, 4.053, 5.798], [3.968, 5.06, 12.637], [2.726, 6.457, 3.598], [7.425, 4.024, 7.321], [8.232, 5.862, 10.162], [7.383, 8.398, 7.181]]}}, "run_times": ["melt and quenches on learned NEPs in LAMMPS, and an anneal on PET-MAD-S 1.6, 6 runs (103 to 108 atoms): 2,089 to 2,813 s each on 4 vCPUs (Intel Xeon).", "r²SCAN+rVV10 relaxation in VASP, 6 runs (103 to 108 atoms): 333 to 1,816 s each on 16 vCPUs (AMD EPYC, Intel Xeon).", "a step, with no result, 4 runs: 78 to 116 s each on 16 vCPUs (AMD EPYC, Intel Xeon).", "r²SCAN+rVV10 elastic constants in VASP, 6 runs (103 to 108 atoms): 717 to 2,361 s each on 16 vCPUs (AMD EPYC, Intel Xeon).", "HSE06 levels in VASP, 4 runs (103 to 108 atoms): 103 to 810 s each on 16 vCPUs (AMD EPYC, Intel Xeon).", "r²SCAN optical spectrum in VASP, 4 runs (103 to 108 atoms): 475 to 1,190 s each on 16 vCPUs (AMD EPYC, Intel Xeon)."]}